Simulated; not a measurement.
{"formula": "Na3Ca3ReO8", "space_group": "R-3m", "property": "effective masses", "method": {"name": "r²SCAN without spin–orbit coupling or phonons, as the bare bands' conductivity masses, averaged over each edge's carriers at 300 K", "program": "The DFT code and BoltzTraP2 26.3.1"}, "notes": ["A carrier's mass is the harmonic mean over directions.", "The distance to the next band is the least at one k-point, among the states within 0.1 eV of the edge.", "Spin–orbit coupling on its heavy atoms can change the masses markedly.", "Coordinates of k are in the reciprocal axes of the conventional cell.", "The remaining notes are on the crystal's structure and ground state.", "The gap in r²SCAN is typically 20 to 30% too narrow, by our tests.", "With spin–orbit coupling a gap in r²SCAN is usually too narrow, so it needn't be nearer the real one than the gap without."], "caution": "Some of these results are doubtful; see the notes after them.", "structure": {"cell": {"a": 6.684, "c": 16.302}, "sites": [["Na", "9d", 0.5, 0, 0.5], ["Ca", "9e", 0.5, 0, 0], ["Re", "3a", 0, 0, 0], ["O", "6c", 0, 0, 0.2606], ["O", "18h", 0.1343, 0.8657, 0.0656]], "relaxed_in": "r²SCAN", "starting_structure": "a calculated one from the Alexandria database"}, "values": {"electron_mass_mₑ": 4.1, "electron_masses_by_direction_mₑ": {"in the ab plane": 3.3, "along c": 7.7}, "electron_density_of_states_mass_mₑ": 9.6, "effective_density_of_conduction_states_at_300_K_per_cm3": 7.5e+20, "conduction_bottom_at": "zone-boundary point k = (0, 0.5, 1)", "distance_to_the_next_conduction_band_eV": 0.0, "hole_mass_mₑ": 2.5, "hole_masses_by_direction_mₑ": {"in the ab plane": 1.8, "along c": 13}, "hole_density_of_states_mass_mₑ": 4.7, "effective_density_of_valence_states_at_300_K_per_cm3": 2.6e+20, "valence_top_at": "Γ", "distance_to_the_next_valence_band_eV": 0.0}, "ground_state": {"method": "r²SCAN", "program": "dft", "energy_above_hull_meV_per_atom": 47, "magnetic_order": "none"}, "notes_on_the_results": {"notes": ["Two bands meet at the valence top, to within 5 meV.", "With spin–orbit coupling the conduction bottom is at Γ, so the electrons' masses may differ from these."], "on_the_method": {"known_error": "We have no test on bands as narrow as its electrons', whose masses depend strongly on the functional, and whose real carriers often hop as small polarons, while in our tests the holes' masses of nine semiconductors were 13% off HSE06's."}}, "run_times": {"this_property": ["r²SCAN single point with band energies (15 atoms, 50 k-points, bands at 44 k-points): 21 s on 4 vCPUs (Intel Xeon).", "r²SCAN single point with band energies, 4 runs (15 atoms, 50 k-points): from 12 s (bands at 198 k-points) to 29 s (bands at 320 k-points) on 16 vCPUs, summing to 88 s.", "BoltzTraP2, band interpolation and Boltzmann transport (15 atoms, 6 bands, 484 irreducible k-points): 6 s on 4 vCPUs (AMD EPYC).", "Together these used 25 vCPU-minutes."]}}